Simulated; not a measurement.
{"formula": "BaSn2O2(OH)2", "space_group": "P2_1/m", "property": "one free layer's structure and bands, and the energy to peel it off the crystal", "method": {"name": "r²SCAN+rVV10, with HSE06 for the gap that is marked so", "program": "dft", "known_error": "In our tests its exfoliation energies lay within the wide scatter of measurements for three crystals and 35% under the one measurement for a fourth, the gaps of 11 monolayers were on average a fifth narrower than tunnelling spectra give on a substrate (which itself narrows them), and the ionisation energies of three dichalcogenides were within 0.15 eV of the usual values on a substrate, so that with the narrow gaps their affinities came out 0.4 to 0.6 eV too large, while wide-gap BN's ionisation energy was 1.5 eV too small. Those tests were all without HSE06."}, "notes": ["The layers touch through hydrogen atoms and may be held by hydrogen bonds, which hold none of the crystals in our tests.", "X lies along the layer's a, and Y along its b.", "Here k is in the reciprocal vectors of the layer's cell.", "The layer's other figures leave out spin–orbit coupling.", "The layer was relaxed with about 14 Å of vacuum between its images, keeping its symmetry, and wasn't tested for distortions or unstable vibrations. Its cell is converged to about 0.3% by its stress, with any steps made between relaxations in fixed cells.", "The space group and the ground state are the bulk crystal's, as are the sizes of the errors in the later notes, though their warnings about the method hold for the layer too.", "The remaining notes are on the crystal's structure and ground state.", "The gap in r²SCAN+rVV10 is typically 20 to 30% too narrow, by our tests."], "caution": "Some of these results are doubtful; see the notes after them.", "structure": {"free_layer": {"layer_group_in_its_standard_setting": "p2_1/m11", "cell": {"a": 5.701, "b": 7.102, "gamma": 90.0}, "columns": ["element", "x", "y", "height_Å"], "atoms": [["Ba", 0.25, 0.2082, -0.433], ["Ba", 0.75, 0.7919, 0.433], ["Sn", 0.75, 0.0381, -2.912], ["Sn", 0.25, 0.7522, -2.505], ["Sn", 0.75, 0.2478, 2.505], ["Sn", 0.25, 0.9619, 2.912], ["O", 0.75, 0.28, -1.651], ["O", 0.0005, 0.9271, -1.647], ["O", 0.4995, 0.9271, -1.647], ["O", 0.25, 0.5753, -0.849], ["O", 0.75, 0.4247, 0.849], ["O", 0.5005, 0.0729, 1.647], ["O", 0.9995, 0.0729, 1.647], ["O", 0.25, 0.72, 1.651], ["H", 0.75, 0.3936, -2.179], ["H", 0.75, 0.3613, -0.025], ["H", 0.25, 0.6387, 0.025], ["H", 0.25, 0.6064, 2.179]], "relaxed_in": "r²SCAN+rVV10"}, "bulk_crystal": {"cell": {"a": 7.181, "b": 5.731, "c": 7.514, "beta": 108.46}, "sites": [["Ba", "2e", 0.191, 0.25, 0.4351], ["Sn", "2e", 0.0873, 0.25, 0.8927], ["Sn", "2e", 0.6475, 0.25, 0.1425], ["O", "2e", 0.5289, 0.25, 0.3593], ["O", "2e", 0.7942, 0.25, 0.7081], ["O", "4f", 0.1466, 0.5013, 0.7247], ["H", "2e", 0.6348, 0.25, 0.4805], ["H", "2e", 0.7042, 0.25, 0.7808]], "relaxed_in": "r²SCAN+rVV10", "starting_structure": "a measured one from the Crystallography Open Database"}}, "values": {"exfoliation_energy_meV_per_Å2": 33.3, "exfoliation_energy_meV_per_atom": 76, "layer_band_gap_eV": 3.35, "layer_gap_is_direct": null, "layer_least_direct_gap_eV": 3.37, "layer_least_direct_gap_at": "a point near k = (0.39, 0.5)", "layer_band_gap_hse06_eV": 3.92, "layer_band_gap_with_spin_orbit_eV": 3.35, "layer_ionisation_energy_eV": 5.84, "layer_electron_affinity_eV": 2.49, "layer_magnetic_order": "none", "layer_thickness_between_outermost_nuclei_Å": 5.82, "layer_strain_when_freed_percent": {"least": -1.1, "greatest": -0.5}, "layer_spacing_in_the_crystal_Å": 7.13, "shortest_contact_between_layers_Å": 2.87}, "ground_state": {"method": "r²SCAN+rVV10", "program": "dft", "energy_above_hull_meV_per_atom": 30, "magnetic_order": "none"}, "notes_on_the_results": {"notes": ["The layer's gap comes out indirect, with its valence top at a point 0.7 of the way from Γ to X and its conduction bottom at a point near k = (0.39, 0.5), but by under 0.1 eV, too little for the method to settle.", "In HSE06, by the DFT code, at the same positions and without spin–orbit coupling, the layer's gap is 3.92 eV, direct or nearly so. The crystal's gap in HSE06 is 2.65 eV.", "In the DFT code's r²SCAN+rVV10, the layer's gap is 3.35 eV with spin–orbit coupling and 3.35 eV without.", "The shortest contact between the crystal's layers is Sn–H, which may be partly a chemical bond, unlike those in the van der Waals crystals of our tests.", "The remaining notes are on the crystal's structure and ground state.", "The crystal's relaxation began in space group P2_1 with 18 atoms in the primitive cell, and ended within 0.03 Å of the higher symmetry of space group P2_1/m."]}, "run_times": {"this_property": ["r²SCAN+rVV10 single point, 7 runs (18 atoms): from 18 s (12 k-points, cell with vacuum) to 29 s (4×4×4 k-mesh) on 4 vCPUs (AMD EPYC), summing to 2.9 min.", "r²SCAN+rVV10 single point, 3 runs (18 atoms, 4×4×4 k-mesh): 9 to 11 s each on 16 vCPUs (AMD EPYC), summing to 30 s.", "r²SCAN+rVV10 relaxation in a fixed cell, 5 runs (18 atoms): from 9 s (16 k-points, cell with vacuum, 5 steps) to 20 s (16 k-points, cell with vacuum, 8 steps) on 16 vCPUs (AMD EPYC), summing to 73 s.", "r²SCAN+rVV10 single point with band energies, 6 runs (18 atoms, cell with vacuum): from 11 s (16 k-points, bands at 34 k-points) to 18 s (12 k-points, bands at 34 k-points) on 16 vCPUs (AMD EPYC), summing to 91 s.", "HSE06 single point with band energies (18 atoms, 8 k-points, bands at 4 k-points, cell with vacuum): 25 s on 32 vCPUs (AMD EPYC).", "HSE06 single point with band energies (18 atoms, 36 k-points, bands at 2 k-points): 43 s on 16 vCPUs (AMD EPYC).", "r²SCAN+rVV10+SOC single point with band energies (18 atoms, 12 k-points, bands at 15 k-points, cell with vacuum): 46 s on 16 vCPUs (AMD EPYC).", "Together these used 1.7 vCPU-hours."]}}